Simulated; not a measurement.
{"formula": "Ru", "space_group": "P6_3/mmc", "property": "sound speeds, the Debye temperature, and rough estimates of the thermal conductivity", "method": {"name": "Christoffel's equation for sound, starting from the crystal as relaxed in revTPSS", "program": "VASP 6.6.1", "run_in": "revTPSS", "by_quantity": ["Debye temperature, longitudinal speed of sound, transverse speed of sound: revTPSS, from the elastic constants"], "in_general": "The elastic constants, from strained cells in the ground state's own method, give the speeds and the Debye temperature. Cahill's model gives the conductivity of a glass, and Slack's formula a rough one for the crystal, with no scattering calculated and the anharmonicity guessed from Poisson's ratio. In our test on 51 measured crystals, with r²SCAN's elastic constants, Slack's was typically off by a factor of 2.6, either way. The ground state's own program gives the stresses. Our own scripts fit the elastic constants to them, and apply the published formulas."}, "values": {"longitudinal_sound_speed_of_a_polycrystal_in_km/s": 7.16, "shear_sound_speed_of_a_polycrystal_in_km/s": 4.18, "Debye_mean_of_the_sound_speeds_in_km/s": 4.64, "highest_sound_speed_in_any_direction_in_km/s": 7.56, "lowest_sound_speed_in_any_direction_in_km/s": 4.08, "acoustic_impedance_of_a_polycrystal_in_MRayl": 89.8, "Debye_temperature_from_the_elastic_constants_in_K": 582, "least_lattice_thermal_conductivity_at_300_K_by_Cahill's_model_in_W/(m_K)": 1.24, "lattice_thermal_conductivity_at_300_K_by_Slack's_formula_in_W/(m_K)": null}, "structure": {"cell": {"a": 2.694, "c": 4.254}, "sites": [["Ru", "2c", "1/3", "2/3", 0.25]], "relaxed_in": "revTPSS", "starting_structure": "a measured one from the Crystallography Open Database"}, "notes_on_the_results": {"notes": ["Sound, from the elastic constants by VASP's revTPSS: in a polycrystal 7.16 km/s lengthwise and 4.18 in shear, from a bulk modulus of 350 GPa, a shear modulus of 220 GPa and a density of 12.56 g/cm³. Its acoustic impedance is 89.8 MRayl.", "The three waves' speeds in km/s are 7.12, 4.14 and 4.08 along a; 7.56, 4.08 and 4.08 along c. Over all directions they range from 4.08 to 7.56.", "Debye temperature: 582 K, from a mean speed of 4.64 km/s, which is over the single crystal's directions and weights the slowest waves most.", "Cahill's model gives 1.24 W/(m K) at 300 K for the conductivity that its lattice would have as a glass, which is roughly the least that it could have.", "In revTPSS it is a metal, whose electrons carry and scatter heat, so Slack's estimate is left out."]}, "run_times": {"this_calculation": ["The learned potential PET-OMat, finite-difference Hessian to precondition DFT's relaxation, 4 runs (2 atoms): 1 to 10 s each on 4 vCPUs (AMD EPYC), summing to 22 s.", "VASP, revTPSS relaxation in a fixed cell for the elastic constants, 2 runs (2 atoms, 17,100 k-points, 1 step): 74 to 75 s each on 16 vCPUs (AMD EPYC).", "VASP, revTPSS relaxation in a fixed cell for the elastic constants, 2 runs (2 atoms, 17,100 k-points): 10 min (2 steps) and 11 min (3 steps) on 32 vCPUs.", "Together these used 12 vCPU-hours."]}}